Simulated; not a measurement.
{"formula": "C24H40O6", "space_group": "P-1", "property": "electric field gradients and quadrupole couplings", "method": {"name": "r²SCAN+rVV10", "program": "dft", "known_error": "In our tests on 74 crystals, 83 quadrupole couplings of various elements lay typically 10% from the measured ones, and within 25% four times in five, though small ones can be far off."}, "notes": ["The gradients are for atoms at rest. Vzz is the tensor's principal value of largest size. A coupling is the size of eQVzz/h, for the isotope's tabulated quadrupole moment Q (Stone, IAEA, INDC(NDS)-0833, 2021). A site's number counts its element's sites in the structure's order.", "Our tests had no ²H. Where water or a CH₃, NH₃ or NH₄ group turns, a measured coupling is an average, and can be far smaller.", "The remaining notes are on the crystal's structure and ground state.", "In a crystal of molecules, the gap in r²SCAN+rVV10 was typically 35 to 45% narrower than by G₀W₀ in our tests."], "caution": "Some of these results are doubtful; see the notes after them.", "values": {"sites": {"C1": {"Vzz_1e21_V_per_m2": -0.61, "asymmetry": 0.95}, "C2": {"Vzz_1e21_V_per_m2": 0.66, "asymmetry": 0.55}, "C3": {"Vzz_1e21_V_per_m2": 0.62, "asymmetry": 0.49}, "C4": {"Vzz_1e21_V_per_m2": 0.75, "asymmetry": 0.24}, "C5": {"Vzz_1e21_V_per_m2": -0.69, "asymmetry": 0.99}, "C6": {"Vzz_1e21_V_per_m2": 0.77, "asymmetry": 0.84}, "C7": {"Vzz_1e21_V_per_m2": 0.7, "asymmetry": 0.42}, "C8": {"Vzz_1e21_V_per_m2": 2.88, "asymmetry": 0.28}, "C9": {"Vzz_1e21_V_per_m2": -3.72, "asymmetry": 0.99}, "C10": {"Vzz_1e21_V_per_m2": 5.01, "asymmetry": 0.13}, "C11": {"Vzz_1e21_V_per_m2": 2.53, "asymmetry": 0.61}, "C12": {"Vzz_1e21_V_per_m2": 0.68, "asymmetry": 0.37}, "H1": {"Vzz_1e21_V_per_m2": 2.8, "asymmetry": 0.03, "isotope": "2H", "quadrupole_coupling_size_MHz": 0.194, "highest_NQR_line_MHz": 0.147}, "H2": {"Vzz_1e21_V_per_m2": 2.79, "asymmetry": 0.02, "isotope": "2H", "quadrupole_coupling_size_MHz": 0.193, "highest_NQR_line_MHz": 0.146}, "H3": {"Vzz_1e21_V_per_m2": 2.85, "asymmetry": 0.03, "isotope": "2H", "quadrupole_coupling_size_MHz": 0.197, "highest_NQR_line_MHz": 0.149}, "H4": {"Vzz_1e21_V_per_m2": 2.79, "asymmetry": 0.01, "isotope": "2H", "quadrupole_coupling_size_MHz": 0.193, "highest_NQR_line_MHz": 0.145}, "H5": {"Vzz_1e21_V_per_m2": 2.78, "asymmetry": 0.03, "isotope": "2H", "quadrupole_coupling_size_MHz": 0.192, "highest_NQR_line_MHz": 0.146}, "H6": {"Vzz_1e21_V_per_m2": 2.78, "asymmetry": 0.02, "isotope": "2H", "quadrupole_coupling_size_MHz": 0.192, "highest_NQR_line_MHz": 0.145}, "H7": {"Vzz_1e21_V_per_m2": 2.78, "asymmetry": 0.03, "isotope": "2H", "quadrupole_coupling_size_MHz": 0.192, "highest_NQR_line_MHz": 0.146}, "H8": {"Vzz_1e21_V_per_m2": 2.83, "asymmetry": 0.02, "isotope": "2H", "quadrupole_coupling_size_MHz": 0.196, "highest_NQR_line_MHz": 0.148}, "H9": {"Vzz_1e21_V_per_m2": 2.8, "asymmetry": 0.03, "isotope": "2H", "quadrupole_coupling_size_MHz": 0.194, "highest_NQR_line_MHz": 0.147}, "H10": {"Vzz_1e21_V_per_m2": 2.7, "asymmetry": 0.02, "isotope": "2H", "quadrupole_coupling_size_MHz": 0.186, "highest_NQR_line_MHz": 0.141}, "H11": {"Vzz_1e21_V_per_m2": 2.78, "asymmetry": 0.03, "isotope": "2H", "quadrupole_coupling_size_MHz": 0.192, "highest_NQR_line_MHz": 0.146}, "H12": {"Vzz_1e21_V_per_m2": 2.72, "asymmetry": 0.02, "isotope": "2H", "quadrupole_coupling_size_MHz": 0.188, "highest_NQR_line_MHz": 0.142}, "H13": {"Vzz_1e21_V_per_m2": 2.82, "asymmetry": 0.02, "isotope": "2H", "quadrupole_coupling_size_MHz": 0.195, "highest_NQR_line_MHz": 0.147}, "H14": {"Vzz_1e21_V_per_m2": 2.74, "asymmetry": 0.04, "isotope": "2H", "quadrupole_coupling_size_MHz": 0.189, "highest_NQR_line_MHz": 0.144}, "H15": {"Vzz_1e21_V_per_m2": 2.8, "asymmetry": 0.03, "isotope": "2H", "quadrupole_coupling_size_MHz": 0.193, "highest_NQR_line_MHz": 0.147}, "H16": {"Vzz_1e21_V_per_m2": 2.82, "asymmetry": 0.03, "isotope": "2H", "quadrupole_coupling_size_MHz": 0.195, "highest_NQR_line_MHz": 0.148}, "H17": {"Vzz_1e21_V_per_m2": 2.67, "asymmetry": 0.07, "isotope": "2H", "quadrupole_coupling_size_MHz": 0.184, "highest_NQR_line_MHz": 0.141}, "H18": {"Vzz_1e21_V_per_m2": 3.77, "asymmetry": 0.15, "isotope": "2H", "quadrupole_coupling_size_MHz": 0.26, "highest_NQR_line_MHz": 0.205}, "H19": {"Vzz_1e21_V_per_m2": 2.86, "asymmetry": 0.06, "isotope": "2H", "quadrupole_coupling_size_MHz": 0.197, "highest_NQR_line_MHz": 0.151}, "H20": {"Vzz_1e21_V_per_m2": 2.75, "asymmetry": 0.04, "isotope": "2H", "quadrupole_coupling_size_MHz": 0.19, "highest_NQR_line_MHz": 0.144}, "O1": {"Vzz_1e21_V_per_m2": 14.9, "asymmetry": 0.27, "Vzz_axis": "at 32° to its shortest bond (to C)", "isotope": "17O", "quadrupole_coupling_size_MHz": 9.24, "highest_NQR_line_MHz": 2.73}, "O2": {"Vzz_1e21_V_per_m2": -17.1, "asymmetry": 0.92, "Vzz_axis": "at 90° to the line to its nearest atom, an H", "isotope": "17O", "quadrupole_coupling_size_MHz": 10.6, "highest_NQR_line_MHz": 2.84}, "O3": {"Vzz_1e21_V_per_m2": -14.4, "asymmetry": 0.12, "Vzz_axis": "at 89° to its shortest bond (to C)", "isotope": "17O", "quadrupole_coupling_size_MHz": 8.92, "highest_NQR_line_MHz": 2.67}}}, "structure": {"cell": {"a": 6.842, "b": 8.743, "c": 10.224, "alpha": 97.28, "beta": 98.84, "gamma": 104.47}, "sites": [["C", "2i", -0.0236, 0.2371, 0.1461], ["C", "2i", 0.0476, 0.4915, 0.7473], ["C", "2i", 0.064, 0.33, 0.4005], ["C", "2i", 0.0697, 0.3812, 0.2638], ["C", "2i", 0.1245, 0.2493, 0.0464], ["C", "2i", 0.2709, 0.4194, 0.0874], ["C", "2i", 0.2958, 0.9476, 0.3626], ["C", "2i", 0.2964, 0.4453, 0.2418], ["C", "2i", 0.3912, 0.6187, 0.3107], ["C", "2i", 0.4474, 0.8943, 0.287], ["C", "2i", 0.4652, 0.4424, 0.0344], ["C", "2i", 0.4804, 0.9766, 0.1681], ["H", "2i", 0.0184, 0.612, 0.3331], ["H", "2i", -0.0447, 0.1237, 0.1835], ["H", "2i", 0.0486, 0.4486, 0.8428], ["H", "2i", 0.0458, 0.2273, 0.9415], ["H", "2i", 0.0962, 0.7083, 0.5873], ["H", "2i", 0.1757, 0.7582, 0.9017], ["H", "2i", 0.1461, 0.429, 0.4822], ["H", "2i", 0.1315, 0.2306, 0.4107], ["H", "2i", 0.1492, 0.9299, 0.2945], ["H", "2i", 0.2072, 0.5423, 0.7389], ["H", "2i", 0.214, 0.1626, 0.0565], ["H", "2i", 0.1914, 0.5054, 0.0533], ["H", "2i", 0.269, 0.8807, 0.4442], ["H", "2i", 0.3565, 0.075, 0.4047], ["H", "2i", 0.3351, 0.9501, 0.0967], ["H", "2i", 0.4084, 0.064, 0.8831], ["H", "2i", 0.4072, 0.0913, 0.6449], ["H", "2i", 0.4518, 0.3754, 0.389], ["H", "2i", 0.4474, 0.6436, 0.9468], ["H", "2i", 0.465, 0.8938, 0.7988], ["O", "2i", 0.3664, 0.7232, 0.2307], ["O", "2i", 0.4226, 0.3515, 0.2913], ["O", "2i", 0.4782, 0.6564, 0.428]], "relaxed_in": "r²SCAN+rVV10", "starting_structure": "a measured one from the Crystallography Open Database"}, "ground_state": {"method": "r²SCAN+rVV10", "program": "dft", "energy_above_hull_meV_per_atom": 116, "magnetic_order": "none"}, "notes_on_the_results": {"notes": ["By Löwdin's projections, O1's p orbital along the axis of Vzz holds 1.28 electrons, and the two across it 1.70 each on average; O2's p orbital along the axis of Vzz holds 1.92 electrons, and the two across it 1.50 each on average; O3's p orbital along the axis of Vzz holds 1.82 electrons, and the two across it 1.48 each on average. These counts move charge from anions to cations, so they compare only between sites with like neighbours, and to about 0.03 electron. In our tests such counts followed large changes of a gradient, but not always those of about 10%.", "Where the asymmetry is near 1, Vzz's sign and axis say little.", "The remaining notes are on the crystal's structure and ground state.", "Its volume ends 6% smaller than in the measured structure from which it began. The calculation leaves out thermal and zero-point expansion."]}, "run_times": {"this_property": ["r²SCAN+rVV10 single point with electric field gradients (70 atoms, 72 k-points): 20 s on 16 vCPUs (AMD EPYC).", "r²SCAN+rVV10 single point (70 atoms, 72 k-points): 30 s on 16 vCPUs (AMD EPYC).", "Together these used 13 vCPU-minutes."]}}